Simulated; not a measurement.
{"property": "how strain changes a hop's barrier", "host": "bcc W", "formula": "W", "defect": "Zr on a site of W paired with a vacancy of W", "symbol": "Zr_W–v_W", "method": "Plane-wave PAW DFT, in a supercell of 128 sites with 4×4×4 k-points, Methfessel–Paxton smearing of 0.2 eV and the defect's own symmetry, at 0 K and without vibrations, dispersion or spin–orbit coupling. The starts are the lowest form and the highest saddle of the lowest path for long-range travel that a search with elastic bands had found in r²SCAN, without strain and with an older build. That path keeps the vacancy within 4.5 Å of the guest. PBEsol relaxed the atoms to 0.005 eV/Å without strain, and to 0.01 at each strain of the series. The saddle, to twice those forces, came from a minimum-mode search on 2×2×2 k-points that tested its curvature and order once but not its ends, and was mostly followed by relaxations across that mode and our own Newton steps along it. r²SCAN and RPBE each moved the atoms again, without strain. Each method has its own lattice and elastic constants, and its cutoff's middle is 390 eV in PBEsol, 450 eV in r²SCAN and 390 eV in RPBE. Each relaxed cell was searched for lower electronic states of that symmetry. A strained one starts from the unstrained structure and magnetic order, so another form may come lower under strain. Dipoles come from the stress less the perfect supercell's, averaged over the defect's own symmetry.", "known_error": "This kind missed its check against measurements. The main methods missed five measured migration volumes, all small and four of them in metals, by 93% of their mean size on average, and one in its sign. PBEsol came within 15% on average of ten activation volumes of diffusion in Cu, Ag, Au and Al, but those are mostly the vacancy's formation. Five interstitials' anisotropies at rest in bcc metals came within 4% on average, though four were measured only as one range. No compound or saddle's anisotropy was checked. The k-mesh suits the barrier and the migration volume, in which its error mostly cancels, but is coarse for each state's own relaxation volume and dipole. ", "definitions": "Strain and stress are positive in tension. The conventional cell's a lies along x and its b in the plane of x and y, and tensors are listed as xx, yy, zz, yz, xz and xy. The elastic dipole is minus the formation energy's slope in the strain, with the atoms' chemical potentials fixed. The relaxation volume is that energy's slope in the pressure, where 1 Å³ is 6.24 meV/GPa. It's the crystal's change of volume at a fixed number of sites. An atom's listed neighbours are only its nearest, and may leave out bonds that are over about a tenth longer. So these volumes and the series leave out the new site that a vacancy's atom may take elsewhere, which its formation volume and enthalpy would include. The barrier is the saddle's energy over the lowest form's, which needn't lie beside it, and leaves out the defect's formation. The migration dipole is the saddle's less the mean over the lowest form's orientations, and a positive migration volume means that pressure raises the barrier. Under biaxial strain the crystal is a film on the named plane with a free face, and under uniaxial stress a bar along the named direction with free sides, both by linear elasticity. Slopes are for the printed orientation under each equivalent plane or direction. The series takes at each sign the one that lowers the energy most, as if the defect could turn, and does so for the form and the saddle separately, so it gives the easiest copy of this hop, which needn't be enough for long-range travel. The barrier's slopes hold only while a strain splits the lowest form's orientations by less than kT.", "notes": [], "host_crystal": {"space_group": "Im-3m", "a_b_c_Å": {"PBEsol": [3.154, 3.154, 3.154], "r²SCAN": [3.169, 3.169, 3.169], "RPBE": [3.197, 3.197, 3.197]}, "volume_per_atom_Å3": {"PBEsol": 15.69, "r²SCAN": 15.91, "RPBE": 16.34}, "bulk_modulus_GPa": {"PBEsol": 322, "r²SCAN": 319, "RPBE": 293}, "elastic_constants_in_PBEsol_GPa": {"C11": 549, "C12": 209, "C44": 149}}, "lowest_form": {"structure_in_PBEsol": {"point_group_within_0.04_Å": "3m", "in_words": "One Zr has 7 W at 2.74 to 2.93 Å, and lies 0.19 Å from a site of W, which in the perfect crystal has 8 neighbours at a mean 2.73 Å. A site of W, which in the perfect crystal has 8 neighbours at a mean 2.73 Å, is empty, with 1 Zr at 2.54 Å and 7 W at 2.69 to 2.75 Å from its middle.", "nearest_atoms_Å": ["Zr -0.73 -0.73 0.73", "W 2.29 -0.82 -2.29", "W 2.29 2.29 0.82", "W -0.82 2.29 -2.29", "W 2.29 2.29 -2.29", "W -2.45 0.78 -0.78", "W 0.78 0.78 2.45", "W 0.78 -2.45 -0.78", "W 2.34 -0.85 0.85", "W -0.85 2.34 0.85", "W -0.85 -0.85 -2.34", "W -2.42 -2.42 -0.76", "W 0.76 -2.42 2.42", "W -2.42 0.76 2.42", "W -2.42 -2.42 2.42"]}, "Bader_charges_and_volumes_in_PBEsol": "Zr +1.17 e and 13.5 Å³", "elastic_dipole_eV": {"PBEsol": [-2.9, -2.9, -2.9, 2.0, 2.0, -2.0], "r²SCAN": [-1.8, -1.8, -1.8, 2.4, 2.4, -2.4], "RPBE": [-1.2, -1.2, -1.2, 2.1, 2.1, -2.1]}, "relaxation_volume_Å3": {"PBEsol": -1.4, "r²SCAN": -0.9, "RPBE": -0.7}}, "saddle": {"structure_in_PBEsol": {"point_group_within_0.04_Å": "m", "in_words": "One Zr has 7 W at 2.74 to 2.84 Å, and lies on a site of W, which in the perfect crystal has 8 neighbours at a mean 2.73 Å. A site of W, which in the perfect crystal has 8 neighbours at a mean 2.73 Å, is empty, with 1 W at 1.72 Å and 7 W at 2.67 to 2.76 Å from its middle. The host's other largest moves are W by 1.01 Å.", "nearest_atoms_Å": ["Zr -1.55 0.02 1.55", "W 0.56 0.98 -0.56", "W 3.08 1.54 -3.08", "W 3.10 -1.56 0.01", "W -0.01 -1.56 -3.10", "W 3.11 -1.58 -3.11", "W -0.01 -1.63 0.01", "W 3.14 1.58 0.04", "W -3.20 1.58 -0.01", "W 0.01 1.58 3.20", "W -0.04 1.58 -3.14", "W -3.21 -1.62 0.01", "W -0.01 -1.62 3.21", "W -3.19 1.57 3.19", "W -3.19 -1.61 3.19"]}, "Bader_charges_and_volumes_in_PBEsol": "Zr +1.14 e and 13.0 Å³", "elastic_dipole_eV": {"PBEsol": [-1.3, -2.4, -1.3, -2.5, 3.4, 2.5], "r²SCAN": [0.0, -1.1, 0.0, -2.6, 3.7, 2.6], "RPBE": [0.4, -0.6, 0.4, -2.4, 3.4, 2.4]}, "relaxation_volume_Å3": {"PBEsol": -0.8, "r²SCAN": -0.2, "RPBE": 0.0}}, "hop": {"largest_moves_between_its_ends": "W by (-1.5, 1.6, 1.5) Å", "barrier_eV": {"PBEsol": 1.77, "r²SCAN": 1.94, "RPBE": 1.71}, "migration_dipole_eV": {"PBEsol": [1.6, 0.5, 1.6, -2.5, 3.4, 2.5], "r²SCAN": [1.8, 0.6, 1.8, -2.6, 3.7, 2.6], "RPBE": [1.7, 0.7, 1.7, -2.4, 3.4, 2.4]}, "migration_volume_Å3": {"PBEsol": 0.6, "r²SCAN": 0.7, "RPBE": 0.7}, "slopes_of_the_barrier": {"meV_per_%_of_biaxial_strain": {"(1 1 0), (0 1 -1)": {"PBEsol": 29, "r²SCAN": 26, "RPBE": 25}, "(1 -1 0), (0 1 1)": {"PBEsol": -64, "r²SCAN": -66, "RPBE": -62}, "(1 0 -1)": {"PBEsol": -71, "r²SCAN": -76, "RPBE": -72}, "(1 0 1)": {"PBEsol": 55, "r²SCAN": 57, "RPBE": 52}}, "meV_per_%_of_strain_under_uniaxial_stress": {"[1 0 0], [0 0 1]": {"PBEsol": -10, "r²SCAN": -11, "RPBE": -10}, "[0 1 0]": {"PBEsol": 4, "r²SCAN": 3, "RPBE": 2}}}, "classical_rates_with_an_assumed_prefactor_of_1e13_per_s": {"at_400_°C": {"log10_of_hops_per_s": {"PBEsol": -0.2, "r²SCAN": -1.5, "RPBE": 0.2}, "factor_at_1_GPa_of_pressure": {"PBEsol": 0.94, "r²SCAN": 0.93, "RPBE": 0.92}, "range_of_the_methods_in_decades": 1.7}}}, "agreement_of_the_methods": "Each of the defect's volumes and slopes has 3 methods. Of the 8 that aren't close to zero, they differ on the sign of 1 (the volume of the saddle), and their range is a median 13% of the largest size.", "series_in_PBEsol": {"hydrostatic_pressure": {"volume_change_%": [-1.5, 0.0, 1.5], "pressure_GPa": [5.0, 0.0, -4.67], "lowest_form": {"mean_distance_from_Zr_to_its_7_nearest_W_Å": [2.784, 2.801, 2.819], "mean_distance_from_an_empty_site_of_W_to_its_neighbours_Å": [2.679, 2.697, 2.715]}, "saddle": {"mean_distance_from_Zr_to_its_7_nearest_W_Å": [2.766, 2.782, 2.799], "mean_distance_from_an_empty_site_of_W_to_its_neighbours_Å": [2.572, 2.587, 2.604]}, "barrier_eV": [1.785, 1.766, 1.748]}, "biaxial_strain_on_(1 1 0)_unless_another_is_named": {"strain_%": [-2.0, -1.0, 0.0, 1.0, 2.0], "stress_GPa": [-12.59, -5.97, 0.0, 5.35, 10.14], "volume_change_per_unit_strain": 1.17, "lowest_form": {"plane": ["(1 -1 0)", "(1 -1 0)", null, "(1 1 0)", "(1 1 0)"], "mean_distance_from_Zr_to_its_7_nearest_W_Å": [2.787, 2.794, 2.801, 2.821, 2.84], "mean_distance_from_an_empty_site_of_W_to_its_neighbours_Å": [2.669, 2.683, 2.697, 2.71, 2.723]}, "saddle": {"plane": ["(1 0 1)", "(1 0 1)", null, "(1 0 -1)", "(1 0 -1)"], "mean_distance_from_Zr_to_its_7_nearest_W_Å": [2.765, 2.773, 2.782, 2.797, 2.812], "mean_distance_from_an_empty_site_of_W_to_its_neighbours_Å": [2.562, 2.575, 2.587, 2.601, 2.614]}, "barrier_eV": [1.706, 1.743, 1.766, 1.733, 1.703]}, "uniaxial_stress_along_[1 0 0]_unless_another_is_named": {"strain_%": [-1.0, 0.0, 1.0], "stress_GPa": [-4.45, 0.0, 4.21], "volume_change_per_unit_strain": 0.45, "lowest_form": {"mean_distance_from_Zr_to_its_7_nearest_W_Å": [2.796, 2.801, 2.806], "mean_distance_from_an_empty_site_of_W_to_its_neighbours_Å": [2.692, 2.697, 2.702]}, "saddle": {"direction": ["[0 1 0]", null, "[1 0 0]"], "mean_distance_from_Zr_to_its_7_nearest_W_Å": [2.778, 2.782, 2.788], "mean_distance_from_an_empty_site_of_W_to_its_neighbours_Å": [2.582, 2.587, 2.592]}, "barrier_eV": [1.756, 1.766, 1.75]}}, "run_times": ["PBEsol relaxation and search for lower states of the perfect supercell, in the DFT code (128 atoms): 61 s on 32 vCPUs (AMD EPYC).", "PBEsol relaxation and search for lower states, in the DFT code (127 atoms): 1,730 s on 32 vCPUs (Intel Xeon).", "PBEsol relaxations and searches for lower states under strain of the perfect supercell, in the DFT code, 7 runs (128 atoms): 158 to 885 s each on 32 vCPUs (AMD EPYC, Intel Xeon).", "PBEsol relaxations and searches for lower states under strain, in the DFT code, 3 runs (127 atoms): 2,030 to 5,228 s each on 32 vCPUs (AMD EPYC, AMD EPYC 9755, Intel Xeon).", "PBEsol relaxations and searches for lower states under strain, in the DFT code, in which at least one calculation stopped for want of memory, 2 runs (127 atoms): 1,549 to 1,874 s each on 32 vCPUs (AMD EPYC 9755, Intel Xeon).", "PBEsol saddle search, in the DFT code (127 atoms): 1,485 s on 32 vCPUs (AMD EPYC 9755).", "PBEsol saddle search and search for lower states, in the DFT code (127 atoms): 1,764 s on 32 vCPUs (Intel Xeon).", "PBEsol saddle searches and searches for lower states under strain, in the DFT code, 3 runs (127 atoms): 2,052 to 3,603 s each on 32 vCPUs (AMD EPYC, Intel Xeon).", "PBEsol saddle searches and searches for lower states under strain, in the DFT code, in which at least one calculation stopped for want of memory (127 atoms): 2,272 s on 32 vCPUs (AMD EPYC).", "r²SCAN relaxation and search for lower states of the perfect supercell, in the DFT code (128 atoms): 78 s on 32 vCPUs (AMD EPYC).", "r²SCAN relaxation and search for lower states, in the DFT code (127 atoms): 1,088 s on 32 vCPUs (Intel Xeon).", "r²SCAN saddle search and search for lower states, in the DFT code (127 atoms): 4,573 s on 32 vCPUs (Intel Xeon).", "RPBE relaxation and search for lower states of the perfect supercell, in the DFT code (128 atoms): 65 s on 32 vCPUs (AMD EPYC).", "RPBE relaxation and search for lower states, in the DFT code (127 atoms): 797 s on 32 vCPUs (AMD EPYC 9755).", "RPBE saddle search and search for lower states, in the DFT code, in which at least one calculation stopped for want of memory (127 atoms): 1,120 s on 32 vCPUs (AMD EPYC 9755).", "RPBE saddle search and search for lower states, in the DFT code (127 atoms): 935 s on 32 vCPUs (AMD EPYC)."]}